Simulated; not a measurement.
{"material": "NbRh on diamond(111)", "family": "contacts to diamond", "design": {"semiconductor": "diamond", "face": "(111)", "contact": "NbRh", "termination": null}, "name": "NbRh on diamond(111)", "semiconductor": "diamond", "semiconductor_face": "(111)", "contact": "NbRh", "contact_structure": "relaxed from COD 2310202", "contact_space_group": "P4/mmm", "spin": "none, so any magnetic order is left out", "terminating_element": null, "segregated_element": null, "method": "Periodic cells of alternating semiconductor and contact, each with two interfaces and its own orientation of the contact, which takes the strain. The learned potential PET-MAD chose each cell's endings and arrangement. Our DFT code then relaxed all but the semiconductor's middle in r²SCAN (PAW, 480 eV). A barrier joins r²SCAN's Fermi level to the bulk's HSE06 band edges through the electrostatic potential in that middle, with spin–orbit coupling in the valence edge. It and the interface energy are means of the cell's two interfaces. The interface energy is against the bulk semiconductor and the strained contact, whose strain energy is the learned potential's, at the chemical potentials given, which are in the middle of any range that is left free, and against the pure element for any added atoms. That with no reservoir has each cell at the potentials that favour it least, of those that the two crystals allow. A relaxation has settled once its forces are under 0.12 eV/Å and the next step promises under 0.03 eV, or once they are under 0.35 eV/Å and two steps have gained under 0.03 eV.", "check_against_measurements": {"summary": "This method failed its comparison with measurements on such contacts. Against published hole barriers of 38 contacts on bare or terminated diamond, it was 0.62 eV off (root mean square), and 0.31 eV too high on average. The difference between two contacts or terminations was 0.66 eV off, which ties with the 0.67 eV of predicting none. Compounds and interface energies are unchecked. That comparison came before terminated faces were made to keep their order, and a rerun of most of those cases was no better. The calculated gap is 5.30 eV, against a measured 5.47 (as quoted by Baumann and Nemanich, Journal of Applied Physics 83, 2072, 1998). So these values are this method's, and aren't known to be a real contact's.", "properties": {}}, "notes": ["with one cell, the barrier is that of the arrangement found, and another search could give a different one", "every interface is clean and at 0 K; the search lets the outer 3 to 4 Å of each crystal mix, which for a reactive metal can take up most or all of the contact, as that may be only 11 Å thick", "the search is short and can miss the lowest arrangement, and the barriers have no image lowering or band bending", "the k-mesh is shifted to leave out the zone's centre, so states at a band's very edge aren't sampled; a negative barrier means that the Fermi level lies in the band, and its size is rough", "VASP supplied the band edges' small steps from the k-mesh to the true extrema, and the spin–orbit shift"], "electron_barrier_eV": 4.23, "hole_barrier_eV": 1.07, "hse06_band_gap_eV": 5.3, "interface_energy_J_per_m2": 2.63, "interface_energy_with_no_reservoir_J_per_m2": 2.8, "values_are": "means over the cells", "cells_without_a_result": 0, "barrier_standard_error_eV": 0.14, "barrier_standard_error_is": "from the 0.14 eV by which such a contact's cells usually scatter", "chemical_potentials_against_the_elements_eV": {"C": 0.0, "Nb": -0.45, "Rh": -0.45}, "cells": [{"contact_face": "(101)", "contact_strains_percent": [5.1, 2.1], "area_angstrom2": 43.9, "formula": "C146Nb19Rh17", "electron_barrier_eV": 4.23, "hole_barrier_eV": 1.07, "interface_energy_J_per_m2": 2.63, "k_mesh": [6, 4, 1], "largest_force_eV_per_angstrom": 0.258, "relaxation_settled": true, "thickest_mixed_layer_angstrom": 1.4, "contact_atoms": 36, "contact_atoms_over_3.6_angstrom_from_the_semiconductors": 14, "structure_from_the_learned_potential": {"lattice_angstrom": [[5.035, 0.0, 0.0], [0.0, 8.722, 0.0], [2.217, -0.135, 32.225]], "species": ["Rh", "Nb", "Nb", "Rh", "Rh", "Nb", "C", "Rh", "Rh", "Rh", "Nb", "Nb", "Nb", "C", "C", "C", "C", "C", "C", "C", "C", "C", "C", "C", "C", "C", "C", "C", "C", "C", "C", "C", "C", "C", "C", "C", "C", "C", "C", "C", "C", "C", "C", "C", "C", "C", "C", "C", "C", "C", "C", "C", "C", "C", "C", "C", "C", "C", "C", "C", "C", "C", "C", "C", "C", "C", "C", "C", "C", "C", "C", "C", "C", "C", "C", "C", "C", "C", "C", "C", "C", "C", "C", "C", "C", "C", "C", "C", "C", "C", "C", "C", "C", "C", "C", "C", "C", "C", "C", "C", "C", "C", "C", "C", "C", "C", "C", "C", "C", "C", "C", "C", "C", "C", "C", "C", "C", "C", "C", "C", "C", "C", "C", "C", "C", "C", "C", "C", "C", "C", "C", "C", "C", "C", "C", "C", "C", "C", "C", "C", "C", "C", "C", "C", "C", "C", "C", "C", "C", "C", "C", "C", "C", "C", "C", "C", "C", "Nb", "Nb", "Nb", "Nb", "Rh", "Rh", "C", "Rh", "Rh", "Nb", "Rh", "Nb", "Nb", "Nb", "Nb", "Nb", "Rh", "Rh", "Rh", "Nb", "Nb", "Nb", "Rh", "Rh", "Rh"], "cartesian_positions_angstrom": [[1.672, 5.966, -12.85], [4.14, 4.512, -12.85], [4.143, 1.604, -12.764], [1.612, 0.11, -12.73], [1.749, 3.005, -12.741], [4.019, 7.431, -12.69], [0.877, 4.489, -11.618], [4.854, 0.163, -10.644], [2.411, 7.317, -10.606], [0.017, 2.933, -10.63], [2.555, 4.307, -10.313], [2.387, 1.37, -10.311], [4.992, 5.919, -10.279], [5.022, 2.895, -8.503], [2.522, 7.271, -8.493], [3.78, 0.716, -8.485], [2.508, 2.907, -8.468], [1.262, 5.082, -8.468], [3.77, 5.089, -8.454], [1.25, 0.729, -8.463], [0.004, 7.271, -8.457], [1.265, 7.993, -8.003], [-0.009, 1.454, -8.003], [3.775, 7.988, -8.0], [2.514, 1.452, -7.986], [3.784, 3.623, -7.984], [1.239, 3.623, -7.984], [2.517, 5.827, -7.977], [-0.002, 5.814, -7.964], [1.26, 7.997, -6.426], [-0.004, 1.454, -6.431], [3.776, 7.991, -6.425], [3.775, 3.631, -6.421], [1.257, 3.633, -6.423], [2.521, 1.455, -6.414], [2.517, 5.811, -6.419], [5.034, 5.806, -6.406], [2.52, 8.721, -5.918], [2.519, 4.357, -5.909], [-0.002, 0.002, -5.92], [1.253, 2.18, -5.912], [3.778, 2.18, -5.909], [1.26, 6.54, -5.913], [5.034, 4.35, -5.901], [3.774, 6.537, -5.914], [2.52, 0.002, -4.37], [2.521, 4.364, -4.366], [3.775, 2.181, -4.362], [-0.002, 8.716, -4.374], [5.034, 4.358, -4.359], [1.262, 2.168, -4.362], [3.778, 6.546, -4.37], [1.26, 6.536, -4.365], [3.78, 5.092, -3.848], [1.258, 5.083, -3.848], [0.003, 7.265, -3.849], [3.779, 0.725, -3.852], [2.516, 7.27, -3.853], [1.256, 0.716, -3.85], [0.004, 2.903, -3.851], [2.516, 2.91, -3.85], [3.777, 5.088, -2.313], [1.259, 5.088, -2.313], [0.0, 7.268, -2.313], [3.777, 0.727, -2.313], [2.518, 7.268, -2.313], [1.259, 0.727, -2.313], [0.0, 2.907, -2.313], [2.518, 2.907, -2.313], [0.0, 5.814, -1.799], [2.518, 5.814, -1.799], [1.259, 7.995, -1.799], [0.0, 1.454, -1.799], [3.777, 7.995, -1.799], [2.518, 1.454, -1.799], [1.259, 3.634, -1.799], [3.777, 3.634, -1.799], [0.0, 5.814, -0.257], [2.518, 5.814, -0.257], [1.259, 7.995, -0.257], [0.0, 1.454, -0.257], [3.777, 7.995, -0.257], [2.518, 1.454, -0.257], [1.259, 3.634, -0.257], [3.777, 3.634, -0.257], [1.259, 6.541, 0.257], [3.777, 6.541, 0.257], [2.518, 8.722, 0.257], [1.259, 2.18, 0.257], [0.0, 0.0, 0.257], [3.777, 2.18, 0.257], [2.518, 4.361, 0.257], [0.0, 4.361, 0.257], [1.259, 6.541, 1.799], [3.777, 6.541, 1.799], [2.518, 8.722, 1.799], [1.259, 2.18, 1.799], [0.0, 0.0, 1.799], [3.777, 2.18, 1.799], [2.518, 4.361, 1.799], [0.0, 4.361, 1.799], [2.518, 7.268, 2.313], [0.0, 7.268, 2.313], [3.777, 0.727, 2.313], [2.518, 2.907, 2.313], [1.259, 0.727, 2.313], [0.0, 2.907, 2.313], [3.777, 5.088, 2.313], [1.259, 5.088, 2.313], [2.515, 7.26, 3.854], [0.001, 7.266, 3.849], [3.777, 0.725, 3.85], [2.516, 2.902, 3.852], [1.257, 0.724, 3.852], [0.006, 2.901, 3.851], [3.776, 5.077, 3.847], [1.253, 5.08, 3.85], [5.032, 5.811, 4.359], [3.779, 3.625, 4.36], [2.516, 1.451, 4.366], [2.516, 5.802, 4.356], [1.26, 3.629, 4.365], [5.036, 1.452, 4.366], [1.26, 7.991, 4.362], [3.776, 7.992, 4.355], [-0.004, 5.801, 5.903], [2.514, 5.81, 5.898], [2.517, 1.45, 5.911], [0.006, 1.445, 5.91], [3.773, 3.632, 5.908], [1.264, 3.628, 5.909], [1.254, 7.988, 5.906], [3.771, 7.987, 5.9], [3.776, 6.531, 6.407], [5.037, 4.349, 6.416], [1.251, 6.53, 6.404], [2.512, 8.719, 6.413], [2.517, 4.36, 6.417], [1.262, 2.179, 6.42], [3.78, 2.178, 6.406], [-0.005, 8.71, 6.412], [3.778, 6.537, 7.959], [1.253, 6.531, 7.961], [5.03, 8.702, 7.969], [2.515, 8.726, 7.978], [2.518, 4.344, 7.977], [1.262, 2.182, 7.983], [3.769, 2.188, 7.975], [0.008, 4.351, 7.999], [2.514, 7.255, 8.442], [3.772, 5.083, 8.457], [3.786, 0.731, 8.458], [1.272, 5.079, 8.471], [1.24, 0.727, 8.466], [5.037, 2.899, 8.481], [5.034, 7.249, 8.478], [2.511, 2.903, 8.486], [2.533, 8.651, 10.284], [2.548, 5.854, 10.324], [5.013, 4.422, 10.363], [4.955, 1.457, 10.379], [5.003, 7.236, 10.596], [2.573, 2.868, 10.607], [0.858, 0.024, 11.666], [4.38, 2.9, 12.696], [4.277, 5.754, 12.737], [1.891, 4.327, 12.762], [4.187, -0.016, 12.804], [1.796, 7.192, 12.839], [1.857, 1.471, 12.904], [4.932, 1.434, 15.03], [5.017, 4.34, 14.941], [4.953, 7.244, 15.034], [2.432, 8.688, 15.047], [2.485, 2.902, 15.015], [2.499, 5.779, 15.025], [3.178, 1.434, 17.247], [3.215, 4.316, 17.171], [3.15, 7.249, 17.257], [0.667, 8.698, 17.28], [0.668, 2.878, 17.187], [0.669, 5.829, 17.186]]}, "structure_relaxed_in_r2scan": {"lattice_angstrom": [[5.035, 0.0, 0.0], [0.0, 8.722, 0.0], [2.478, -0.13, 32.225]], "species": ["Rh", "Nb", "Nb", "Rh", "Rh", "Nb", "C", "Rh", "Rh", "Rh", "Nb", "Nb", "Nb", "C", "C", "C", "C", "C", "C", "C", "C", "C", "C", "C", "C", "C", "C", "C", "C", "C", "C", "C", "C", "C", "C", "C", "C", "C", "C", "C", "C", "C", "C", "C", "C", "C", "C", "C", "C", "C", "C", "C", "C", "C", "C", "C", "C", "C", "C", "C", "C", "C", "C", "C", "C", "C", "C", "C", "C", "C", "C", "C", "C", "C", "C", "C", "C", "C", "C", "C", "C", "C", "C", "C", "C", "C", "C", "C", "C", "C", "C", "C", "C", "C", "C", "C", "C", "C", "C", "C", "C", "C", "C", "C", "C", "C", "C", "C", "C", "C", "C", "C", "C", "C", "C", "C", "C", "C", "C", "C", "C", "C", "C", "C", "C", "C", "C", "C", "C", "C", "C", "C", "C", "C", "C", "C", "C", "C", "C", "C", "C", "C", "C", "C", "C", "C", "C", "C", "C", "C", "C", "C", "C", "C", "C", "C", "C", "Nb", "Nb", "Nb", "Nb", "Rh", "Rh", "C", "Rh", "Rh", "Nb", "Rh", "Nb", "Nb", "Nb", "Nb", "Nb", "Rh", "Rh", "Rh", "Nb", "Nb", "Nb", "Rh", "Rh", "Rh"], "cartesian_positions_angstrom": [[1.62, 6.012, -12.802], [4.08, 4.498, -12.843], [4.13, 1.591, -12.768], [1.591, 0.148, -12.686], [1.697, 3.015, -12.758], [3.957, 7.449, -12.647], [0.846, 4.495, -11.646], [4.809, 0.225, -10.508], [2.372, 7.362, -10.586], [-0.014, 2.949, -10.643], [2.524, 4.334, -10.315], [2.348, 1.355, -10.389], [4.977, 5.943, -10.304], [5.014, 2.906, -8.489], [2.527, 7.271, -8.474], [3.806, 0.711, -8.506], [2.509, 2.914, -8.485], [1.269, 5.086, -8.476], [3.767, 5.096, -8.468], [1.244, 0.721, -8.478], [0.007, 7.282, -8.459], [1.266, 7.994, -7.992], [0.0, 1.463, -7.996], [3.778, 7.993, -7.99], [2.517, 1.453, -8.022], [3.777, 3.633, -7.986], [1.239, 3.624, -7.994], [2.517, 5.83, -7.973], [0.004, 5.819, -7.978], [1.258, 8.001, -6.425], [0.0, 1.452, -6.427], [3.78, 7.993, -6.424], [3.774, 3.633, -6.417], [1.253, 3.637, -6.422], [2.523, 1.444, -6.429], [2.514, 5.821, -6.412], [5.037, 5.819, -6.413], [2.52, 8.715, -5.918], [2.515, 4.363, -5.915], [-0.001, 0.0, -5.908], [1.259, 2.181, -5.928], [3.778, 2.177, -5.922], [1.259, 6.55, -5.908], [5.033, 4.364, -5.914], [3.774, 6.543, -5.909], [2.518, 0.003, -4.371], [2.516, 4.36, -4.369], [3.775, 2.179, -4.371], [0.001, 8.726, -4.363], [5.036, 4.361, -4.366], [1.262, 2.182, -4.375], [3.778, 6.54, -4.364], [1.258, 6.544, -4.364], [3.775, 5.086, -3.854], [1.26, 5.09, -3.854], [-0.0, 7.27, -3.854], [3.774, 0.728, -3.855], [2.519, 7.27, -3.855], [1.261, 0.731, -3.856], [-0.0, 2.906, -3.859], [2.518, 2.907, -3.856], [3.777, 5.088, -2.313], [1.259, 5.088, -2.313], [0.0, 7.268, -2.313], [3.777, 0.727, -2.313], [2.518, 7.268, -2.313], [1.259, 0.727, -2.313], [0.0, 2.907, -2.313], [2.518, 2.907, -2.313], [0.0, 5.814, -1.799], [2.518, 5.814, -1.799], [1.259, 7.995, -1.799], [0.0, 1.454, -1.799], [3.777, 7.995, -1.799], [2.518, 1.454, -1.799], [1.259, 3.634, -1.799], [3.777, 3.634, -1.799], [0.0, 5.814, -0.257], [2.518, 5.814, -0.257], [1.259, 7.995, -0.257], [0.0, 1.454, -0.257], [3.777, 7.995, -0.257], [2.518, 1.454, -0.257], [1.259, 3.634, -0.257], [3.777, 3.634, -0.257], [1.259, 6.541, 0.257], [3.777, 6.541, 0.257], [2.518, 8.722, 0.257], [1.259, 2.18, 0.257], [0.0, 0.0, 0.257], [3.777, 2.18, 0.257], [2.518, 4.361, 0.257], [0.0, 4.361, 0.257], [1.259, 6.541, 1.799], [3.777, 6.541, 1.799], [2.518, 8.722, 1.799], [1.259, 2.18, 1.799], [0.0, 0.0, 1.799], [3.777, 2.18, 1.799], [2.518, 4.361, 1.799], [0.0, 4.361, 1.799], [2.518, 7.268, 2.313], [0.0, 7.268, 2.313], [3.777, 0.727, 2.313], [2.518, 2.907, 2.313], [1.259, 0.727, 2.313], [0.0, 2.907, 2.313], [3.777, 5.088, 2.313], [1.259, 5.088, 2.313], [2.52, 7.268, 3.854], [0.001, 7.266, 3.856], [3.775, 0.728, 3.855], [2.519, 2.91, 3.857], [1.26, 0.727, 3.856], [0.001, 2.906, 3.856], [3.778, 5.086, 3.854], [1.26, 5.085, 3.854], [5.037, 5.81, 4.365], [3.78, 3.634, 4.368], [2.517, 1.456, 4.369], [2.518, 5.813, 4.362], [1.257, 3.634, 4.369], [5.036, 1.453, 4.368], [1.261, 7.994, 4.366], [3.777, 7.997, 4.366], [0.0, 5.813, 5.911], [2.521, 5.814, 5.906], [2.52, 1.455, 5.918], [0.001, 1.454, 5.915], [3.776, 3.635, 5.918], [1.261, 3.633, 5.919], [1.257, 7.993, 5.912], [3.78, 7.993, 5.912], [3.779, 6.54, 6.414], [5.036, 4.36, 6.425], [1.258, 6.538, 6.414], [2.519, 8.72, 6.42], [2.518, 4.362, 6.419], [1.261, 2.182, 6.423], [3.777, 2.184, 6.422], [0.002, 8.72, 6.42], [3.788, 6.546, 7.972], [1.246, 6.539, 7.974], [5.039, 8.71, 7.981], [2.521, 8.726, 7.986], [2.521, 4.348, 7.99], [1.268, 2.185, 7.991], [3.77, 2.192, 7.992], [0.003, 4.359, 8.005], [2.514, 7.251, 8.459], [3.77, 5.097, 8.481], [3.799, 0.739, 8.477], [1.27, 5.089, 8.485], [1.245, 0.734, 8.492], [5.04, 2.902, 8.494], [5.035, 7.261, 8.479], [2.514, 2.908, 8.482], [2.558, 8.652, 10.292], [2.541, 5.831, 10.316], [5.022, 4.416, 10.41], [4.977, 1.464, 10.382], [5.009, 7.238, 10.634], [2.54, 2.897, 10.656], [0.888, 0.006, 11.653], [4.404, 2.895, 12.674], [4.315, 5.762, 12.714], [1.96, 4.33, 12.792], [4.239, -0.017, 12.81], [1.832, 7.18, 12.825], [1.921, 1.463, 12.877], [5.014, 1.458, 14.986], [5.085, 4.358, 14.943], [5.043, 7.246, 15.045], [2.487, 8.702, 15.022], [2.562, 2.895, 15.008], [2.568, 5.797, 15.018], [3.371, 1.405, 17.225], [3.411, 4.344, 17.164], [3.298, 7.244, 17.252], [0.815, 8.703, 17.282], [0.827, 2.875, 17.197], [0.844, 5.829, 17.225]]}}], "notes_on_the_results": {"notes": ["the search could add or remove atoms at the chemical potentials given, as if from a reservoir, and the interface energy includes what that gained; had the two crystals been their only source, with pure elements left over, the same cells would give 2.80 J/m², or less if those elements reacted in turn"]}, "run_times": ["structure search with the learned potential PET-MAD, 3 runs (182 to 248 atoms): 929 to 1,336 s each on 16 vCPUs (AMD EPYC).", "r²SCAN relaxation in our DFT code (182 atoms): 611 s on 16 vCPUs (Intel Xeon).", "r²SCAN single point in our DFT code (182 atoms): 463 s on 16 vCPUs (AMD EPYC)."]}